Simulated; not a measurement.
{"formula": "C14H14BrNO3", "space_group": "P-1", "property": "spin–orbit splittings at the band edges", "method": {"name": "r²SCAN with spin–orbit coupling", "program": "dft", "known_error": "In our tests on 11 semiconductors with no atom heavier than tellurium, r²SCAN's split-off energies were typically 5% under the measured ones (in Carrier and Wei, arXiv:cond-mat/0403409), while its gaps are usually too narrow, and its spin splittings have had only one test against measurement (Sakano et al., arXiv:1205.3005)."}, "notes": ["The bands, and so the gap, were made self-consistent with spin–orbit coupling, with no atom moved.", "The crystal has an inversion, which with time reversal keeps every level twofold, so no band's spins are split.", "Coordinates of k are in the reciprocal axes of the conventional cell.", "The remaining notes are on the crystal's structure and ground state.", "In a crystal of molecules, the gap in r²SCAN+rVV10 was typically 35 to 45% narrower than by G₀W₀ in our tests."], "values": {"r²SCAN_gap_without_the_coupling_eV": 2.72, "r²SCAN_gap_with_the_coupling_eV": 2.72, "valence_top_at": "zone-boundary point k = (0, 0, 0.5)", "conduction_bottom_at": "near k = (0.25, 0.25, −0.25)", "valence_spin_splitting_meV": 0, "valence_spin_splitting_coefficient_α_eV_Å": 0, "conduction_spin_splitting_meV": 0, "conduction_spin_splitting_coefficient_α_eV_Å": 0}, "structure": {"cell": {"a": 6.343, "b": 9.164, "c": 11.586, "alpha": 104.51, "beta": 100.18, "gamma": 94.72}, "sites": [["C", "2i", -0.0154, 0.0048, 0.277], ["C", "2i", 0.0767, 0.2334, 0.4582], ["C", "2i", 0.0858, 0.8494, 0.6564], ["C", "2i", 0.1485, 0.7369, 0.7314], ["C", "2i", 0.2172, 0.5562, 0.912], ["C", "2i", 0.2379, 0.7145, 0.9418], ["C", "2i", 0.2522, 0.4861, 0.0054], ["C", "2i", 0.2611, 0.2476, 0.053], ["C", "2i", 0.2952, 0.7992, 0.065], ["C", "2i", 0.3078, 0.5669, 0.1287], ["C", "2i", 0.3283, 0.7263, 0.1557], ["C", "2i", 0.3205, 0.3286, 0.1789], ["C", "2i", 0.3439, 0.483, 0.2178], ["C", "2i", 0.4071, 0.5635, 0.3497], ["H", "2i", 0.0258, 0.3379, 0.5068], ["H", "2i", 0.0389, 0.9396, 0.341], ["H", "2i", 0.1094, 0.1586, 0.5173], ["H", "2i", 0.1408, 0.0673, 0.7963], ["H", "2i", 0.1218, 0.0333, 0.2374], ["H", "2i", 0.1752, 0.488, 0.8188], ["H", "2i", 0.228, 0.264, 0.4314], ["H", "2i", 0.2033, 0.9102, 0.8902], ["H", "2i", 0.3123, 0.922, 0.0866], ["H", "2i", 0.2714, 0.6148, 0.3824], ["H", "2i", 0.3526, 0.26, 0.2421], ["H", "2i", 0.3729, 0.7935, 0.2497], ["H", "2i", 0.4585, 0.485, 0.4023], ["H", "2i", 0.4606, 0.3447, 0.6331], ["O", "2i", 0.1453, 0.6029, 0.6797], ["O", "2i", 0.2293, 0.3314, 0.9698], ["O", "2i", 0.2368, 0.1094, 0.012], ["N", "2i", 0.2006, 0.7963, 0.8549], ["Br", "2i", 0.3644, 0.9073, 0.6049]], "relaxed_in": "r²SCAN+rVV10", "starting_structure": "a measured one from the Crystallography Open Database"}, "ground_state": {"method": "r²SCAN+rVV10", "program": "dft", "energy_above_hull_meV_per_atom": 200, "magnetic_order": "none"}, "notes_on_the_results": {"notes": ["Without the coupling, neither edge is a threefold level that lies clear of the other bands, so no split-off energy is given.", "The remaining notes are on the crystal's structure and ground state.", "Its volume ends 7% smaller than in the measured structure from which it began. The calculation leaves out thermal and zero-point expansion."]}, "run_times": {"this_property": ["r²SCAN single point, 2 runs (66 atoms): 12 s (16 k-points) and 33 s (72 k-points) on 16 vCPUs (Intel Xeon).", "r²SCAN single point with band energies, 3 runs (66 atoms, 16 k-points): from 11 s (bands at 30 k-points) to 29 s (bands at 82 k-points) on 16 vCPUs (AMD EPYC), summing to 63 s.", "r²SCAN+SOC single point with band energies (66 atoms, 16 k-points, with a search for the band edges over many further k-points): 25 s on 16 vCPUs (Intel Xeon).", "Together these used 35 vCPU-minutes."]}}